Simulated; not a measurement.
{"title": "The residual resistivity of Ti5Si3 (Mn5Si3 type) with vacancies on sites of Si, 6.2 for each 100 of all its sites, which is 17% of its Si sites", "composition, at.%": {"Ti": 66.7, "Si": 33.3}, "the perfect crystal": "Ti5Si3 (Mn5Si3 type), P6_3/mcm (193)", "series": ["The residual resistivity of Ti5Si3 (Mn5Si3 type) with vacancies on sites of Si", "The residual resistivity of Ti5Si3 (Mn5Si3 type) with defects, about 6 for each 100 of all the crystal's sites", "The residual resistivity of silicides with vacancies on sites of Si, about 6 for each 100 of all the crystal's sites"], "method": "The Kubo–Greenwood formula, summed by our own script on the levels and velocities of plane-wave PAW DFT in VASP 6.6.1, in PBEsol, r²SCAN and LDA, all on structures that PBEsol relaxed at 400 eV on 2×2×2 k-points. Each method has one self-consistent run on each cell, on 8 other inequivalent k-points, at 400 eV, with a Gaussian smearing of 0.1 eV and the PBE PAW datasets Si and Ti_pv. The moments are collinear and began parallel, but were free to turn over, and no other magnetic order was tried. Each spin's resistivity is fitted alone, and the two are combined in parallel, as if no spin flipped. PBEsol comes first, since r²SCAN tends to overestimate metals' moments. Since weak moments are easily lost, each run's charge first settled without spin, and moments of 1.2 μB on each Ti then had 20 steps of plain mixing, before Pulay's. The atoms' relaxation had no spin. The perfect crystal was run without spin. A periodic cell conducts perfectly by itself, so each one's conductivity, as a mean over directions, was summed with an added scattering rate η of 0.1 to 0.5 eV (a Lorentzian's half width), and fitted to 1/(ρ + aη) + cη. The result is the cells' mean ρ, and the extrapolation is our own. The atoms are at rest, so it leaves out phonons, as well as grain boundaries, surfaces, spin–orbit coupling and localisation beyond the cell.", "structures found by": "Three supercells of different shapes each had 120 Ti and 72 Si sites. In each, 12 random Si atoms were taken out. Each cell was shaken and relaxed on the learned potential PET-MAD, and PBEsol then relaxed its atoms and its cell. The disorder is frozen in, and wasn't annealed. We didn't calculate whether the crystal would hold so much, or would hold it in this form, so a real film may instead have other defects, clusters or a second phase.", "our tests": "We compared about 680 of our results with about 3 defects for each 100 sites, in PBEsol, with the dilute limit by another method and program, which they needn't match exactly. In hosts with ample carriers, about 530 defects with no spin gave a median of 0.99 times that limit, with four fifths between 0.78 and 1.22 times, and all between 0.3 and 2.5. Another 70 weak scatterers, whose limit is under 5 µΩ·cm, gave 0.8 to 2.3 times, and 34 that were run with spin 0.2 to 1.9. In semimetals and other hosts with few carriers, 46 gave 0.1 to 3.3 times. That leaves out the cases that we call unresolved and ten whose guests lay in another place, and no larger amount was compared. The functionals share these errors, so their spread is no bound on them.", "lab check": "This method narrowly passed its lab check on crystals. r²SCAN (or PBEsol, for three with moments) was off by a factor of 1.32 on average, where our limit for passing is 1.35, against the measured residual resistivities of 21 crystals with 2 to 26% of vacancies or solutes. It gave 0.6 to 1.3 times the measured value, but 3.5 times for one nitride whose perfect crystal is unstable. It put in the right order all ten pairs that differ only in amount, and whose measured values differ by over 20%. None had interstitials or exchanged atoms, and none was of NiAl, TiN, Ru, Mo, Rh or Ir.", "doubts": ["Its moments began parallel, and its electrons' spins never flip. Unaligned moments or spin–orbit coupling could raise the value. r²SCAN tends to overestimate metals' moments.", "Some of these results are doubtful; see the notes after them."], "results": {"r²SCAN": {"the same for each spin alone, along the starting moments and against them, as a mean over the cells with spin, µΩ·cm": [340, 370], "the same for the perfect crystal, which should give zero, µΩ·cm": 25.5, "the perfect crystal's states there": 0.51}}, "the methods' range, as % of their mean": 24, "the resistivity over the number of defects for each 100 of all the sites, µΩ·cm": {"r²SCAN": 28}, "the first cell": {"vectors, Å": [[10.942, -6.361, 0.049], [7.294, 12.72, -0.047], [0.027, -0.072, 15.148]]}, "notes_on_the_results": {"doubts": ["The perfect crystal should give zero, but gives 30 µΩ·cm in PBEsol, 25 µΩ·cm in r²SCAN and 31 µΩ·cm in LDA, as the fit can take low transitions between a crystal's own bands for scattering. This value may be too high by about as much.", "The perfect crystal has few or slow carriers, which so few k-points sample poorly, so with few or weak defects the value may be off severalfold."]}, "run_times": ["relaxations with the learned potential PET-MAD, and not DFT, 4 runs (180 to 192 atoms): 30 to 44 s each on 4 vCPUs (AMD EPYC, Intel Xeon).", "PBEsol relaxation, in VASP, 4 runs (180 to 192 atoms): 1,477 to 5,446 s each on 32 vCPUs (AMD EPYC, Intel Xeon).", "r²SCAN single point with optical matrix elements, in VASP, 6 runs (180 to 192 atoms): 2,110 to 19,820 s each on 32 vCPUs (AMD EPYC, Intel Xeon).", "PBEsol single point with optical matrix elements, in VASP, 6 runs (180 to 192 atoms): 1,418 to 12,323 s each on 32 vCPUs (AMD EPYC, Intel Xeon).", "LDA single point with optical matrix elements, in VASP, 6 runs (180 to 192 atoms): 1,904 to 6,912 s each on 32 vCPUs (AMD EPYC, Intel Xeon)."]}